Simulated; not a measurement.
{"property": "adsorption energy", "adsorbate": "SiPh(OMe)3", "adsorbate_name": "trimethoxy(phenyl)silane", "adsorbate_formula": "C9H14O3Si", "surface": "bare TiN(100)", "series": ["Adsorption of SiPh(OMe)3 on the metals, nitrides and oxides that meet in selective deposition, changing the surface"], "definition": "The energy of the slab with one adsorbate, less those of the relaxed clean slab and the free adsorbate, so that a negative one means binding. It has no zero-point, thermal or spin–orbit term.", "method": "Plane-wave PAW DFT, with a dipole correction and Gaussian smearing of 0.2 eV, extrapolated to none. r²SCAN+rVV10 relaxed the slabs at a cutoff of 570 eV with a shifted 2×2 mesh, and their energies are single points with a shifted 3×3 mesh. rev-vdW-DF2 and vdW-DF2 each relaxed the lowest structure and its references again, with no search of its own (so a looser form may be lower in it) and with the slab scaled to its own lattice, at 510 eV (570 for vdW-DF2). The free adsorbate is in a box, at Γ with 0.01 eV of smearing, relaxed from a conformer that the learned potential OrbMol chose. The DFT code's cutoffs are the middle of a smooth edge, and its single points have its search for lower electronic states. The slab's runs have no spin.", "slab": "The slab was cut from the bulk crystal, with 4 atomic layers. The lowest 2 are held at the bulk's places. Its pattern was then repeated in a wider cell. Its cell has 80 Ti and 80 N, and one adsorbate on one side, which is 0.56 per nm².", "search": "The learned potential PET-MAD with D3 and another learned potential proposed poses from 240 starts and 64 further moves. DFT took a few steps in 10 trials, and went on to relax 4. The search was for the whole molecule, and didn't look for its reactions, whose products may lie much lower. Starts were put in contact, so a barrier may lie between the gas and a structure here.", "known_errors": "Against 5 measured energies of small molecules on RuO₂, IrO₂ and TiN, r²SCAN+rVV10 failed our check. It missed them by 0.47 eV on average (41% of their mean), mostly binding too strongly. The other methods' errors in the energies were 31% in rev-vdW-DF2, 17% in vdW-DF2 and 36% in RPBE. None of those adsorbates had Si. Against the RPA on its own structures, on Cu, Ru, Mo and TiN, r²SCAN+rVV10 bound molecules more strongly by 0.42 eV on average (44%, in 38 cases), and atoms and radicals by 0.45 eV (12%, in 17). rev-vdW-DF2 did so by 21% and 13%. In 70 random cases, two searches that were at least as thorough as this one differed by over 0.05 eV in five (by up to 1.2 eV, or about 50%), and in a sixth only one of them found a minimum with the molecule whole. So a lower structure is missed in a few per cent or more. In 25 cases, 1.3 to 2 times the area moved the energy by 0.02 eV on average (1%), and 0.19 at most. On ten metallic faces two more held layers moved CO's and O's energies by 0.06 eV on average (2%), and by 0.13 at most. ", "in_r²SCAN+rVV10": {"geometry": {"about": "A bond here is a distance within 0.4 Å of the sum of two covalent radii, or 0.3 Å with H.", "binding": "4 of its C are each bonded to 1 Ti of the surface; 2 of its O are each bonded to 1 Ti of the surface.", "bonds_to_the_surface": {"adsorbate C (which had bonds to 2 C and 1 H) to surface Ti (which had 5 N among its neighbours)": {"ang": [2.26, 2.31, 2.59, 2.72], "bond_index_ICOBI": [0.47, 0.48, 0.14, 0.14]}, "adsorbate O (which had bonds to 1 C and 1 Si) to surface Ti (which had 5 N among its neighbours)": {"ang": [2.28, 2.3], "bond_index_ICOBI": [0.21, 0.21]}}, "height_of_its_lowest_C_over_the_outermost_N_and_Ti_ang": 2.25, "its_most_changed_bonds_free_and_adsorbed_ang": {"C–C": [[1.389, 1.488], [1.389, 1.48], [1.401, 1.476], [1.39, 1.464]], "Si–O": [[1.626, 1.671], [1.629, 1.673], [1.637, 1.637]], "C–O": [[1.422, 1.442], [1.419, 1.437], [1.42, 1.421]]}, "largest_move_in_the_slab_but_for_H_ang": {"Ti": 0.21}, "shortest_distance_to_its_periodic_images_ang": 4.86}, "parts_of_the_energy_eV": {"straining_the_slab": 1.0, "straining_the_adsorbate": 2.0, "between_its_periodic_images_without_the_slab": 0.0, "joining_the_two_in_those_shapes": -5.06}, "rVV10's_term_within_the_whole_eV": -1.05, "bader_charges_e": {"net_on_the_adsorbate's_atoms": -1.11, "at_its_closest_bonds_before_and_after": {"adsorbate O (which had bonds to 1 C and 1 Si)": [-1.42, -1.42], "adsorbate C (which had bonds to 2 C and 1 H)": [-0.03, -0.26], "surface Ti (which had 5 N among its neighbours)": [1.84, 1.91]}}, "dipole_of_the_free_adsorbate_debye": 0.9, "work_function_clean_and_covered_eV": [2.79, 2.56], "d_band_centre_of_the_clean_site_from_the_fermi_level_eV": {"Ti": 0.83}, "other_relaxed_structures": [{"binding": "2 of its O are each bonded to 1 Ti of the surface.", "closest_bonds": ["adsorbate O (which had bonds to 1 C and 1 Si) to surface Ti (which had 5 N among its neighbours), 2.28 Å", "adsorbate O (which had bonds to 1 C and 1 Si) to surface Ti (which had 5 N among its neighbours), 2.28 Å"], "energy_from_the_same_zero_eV": -2.05}], "structure": {"about": "In Å, from the slab's nearest atom, with z along the outward normal.", "cell_ang": [[13.359, 0.0, 0.0], [0.0, 13.359, 0.0], [0.0, 0.0, 30.0]], "adsorbate": ["Si -2.40 0.61 2.75", "C -0.56 2.81 2.38", "C 0.82 3.37 2.24", "C 1.86 2.37 2.50", "C 1.63 1.03 2.45", "C 0.28 0.48 2.19", "C -0.81 1.46 2.38", "H -1.37 3.51 2.60", "H 0.96 4.31 2.77", "H 2.85 2.73 2.78", "H 2.42 0.34 2.72", "H 0.11 -0.49 2.66", "C -2.05 1.31 5.35", "O -2.57 0.43 4.37", "H -1.05 1.67 5.08", "H -2.71 2.18 5.48", "H -1.99 0.77 6.30", "C -5.02 1.17 2.95", "O -3.80 1.34 2.20", "H -5.72 1.92 2.59", "H -4.82 1.31 4.02", "H -5.42 0.17 2.78", "C -2.15 -2.12 2.99", "O -2.52 -0.97 2.21", "H -1.18 -2.48 2.65", "H -2.12 -1.86 4.05", "H -2.90 -2.89 2.82"], "nearest_atoms_of_the_slab": ["Ti 0.00 0.00 0.00", "Ti -4.06 1.37 -0.07", "Ti -2.71 -1.31 -0.06", "Ti 1.27 4.00 0.06", "Ti -1.38 2.67 -0.08", "N -6.06 2.02 0.01", "Ti 2.63 1.36 -0.06", "N -0.69 -2.00 0.00", "N 0.63 2.01 -0.17", "N -2.06 0.67 -0.04", "N -3.38 -3.33 0.03", "N 3.31 3.36 0.00", "N -0.73 4.71 -0.03", "N 1.98 -0.68 -0.03", "N -4.73 -0.66 0.00", "N -3.38 3.37 0.00", "Ti -1.38 -4.00 -0.15", "Ti -6.72 0.01 -0.15", "N 1.96 6.02 0.02", "Ti -5.39 4.03 -0.15", "N 4.63 0.68 0.03", "Ti -2.72 5.36 -0.15", "Ti 3.97 -1.33 -0.15", "Ti -8.05 2.68 -0.14", "Ti 1.30 -2.67 -0.15", "Ti -5.38 -2.66 -0.14", "N 0.63 -4.67 0.02", "Ti -0.04 6.69 -0.14"]}}, "as_the_other_functionals_relaxed_it": {"rev-vdW-DF2": {"lattice_longer_by_percent": 0.1, "bond_from_its_C_to_Ti_ang": 2.31}, "vdW-DF2": {"lattice_longer_by_percent": 2.5, "binding": "2 of its O are each bonded to 1 Ti of the surface.", "bond_from_its_O_to_Ti_ang": 2.42}}, "orbital_levels_from_the_vacuum_eV": {"about": "An empty level within 1.2 eV of the vacuum is left out.", "r²SCAN+rVV10": {"free_adsorbate": {"highest_filled": -6.49, "lowest_empty": -1.35}}}, "runs_below": "They are those on the slab with its adsorbate, and any that ran out of memory. The references' had like inputs, and are left out with their warnings. The first steps were stopped after six on purpose, which the DFT code can call a failure.", "run_times": ["relaxations with a learned potential, and not DFT (187 atoms): 69 s on one shared H100.", "search for poses with the learned potential PET-MAD-S 1.6.0 and D3 (187 atoms): 2,707 s on 16 vCPUs (AMD EPYC).", "r²SCAN+rVV10 first steps from several poses in the DFT code, 3 runs (187 atoms): 951 to 2,042 s each on 16 vCPUs (AMD EPYC).", "r²SCAN+rVV10 relaxation, 4 runs (187 atoms): 218 to 1,050 s each on 16 vCPUs (AMD EPYC).", "r²SCAN+rVV10 single point, 4 runs (187 atoms): 479 to 971 s each on 32 vCPUs (AMD EPYC, Intel Xeon).", "rev-vdW-DF2 relaxation (187 atoms): 980 s on 16 vCPUs (AMD EPYC).", "rev-vdW-DF2 single point (187 atoms): 121 s on 32 vCPUs (AMD EPYC).", "vdW-DF2 relaxation (187 atoms): 2,056 s on 16 vCPUs (AMD EPYC).", "vdW-DF2 single point (187 atoms): 153 s on 32 vCPUs (AMD EPYC)."]}